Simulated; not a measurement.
{"formula": "Sc2Fe", "space_group": "C2/m", "property": "plasma frequency and Fermi velocity", "method": {"name": "r²SCAN", "program": "The DFT code and BoltzTraP2 26.3.1", "known_error": "In our tests on 28 metals, its plasma frequencies missed the measured ones by 13% in the median and were mostly too high, most of all in the magnets Fe and FeSn, at 1.7 and 2.6 times the measured."}, "notes": ["BoltzTraP2 interpolated the bands from 1861 irreducible k-points. The sums over the Fermi surface are at 300 K, without spin–orbit coupling. The plasma frequency is Drude's, unscreened. All electrons are taken to have one mean free path λ, which isn't calculated. Correlations that make electrons heavier are left out.", "These are the figures of the magnetic order that is given, and can change much with that order.", "The remaining notes are on the crystal's structure and ground state.", "r²SCAN puts the magnetic metals Cr, Fe and Co too low in energy beside many of their compounds, so one that has been made can seem unstable, most of all where that element is among its competing phases.", "r²SCAN can give a metal moments that are too large, or that the real one lacks, and can choose the wrong order."], "caution": "The crystal's structure or ground state is in some doubt; see the notes after the results.", "structure": {"cell": {"a": 11.151, "b": 3.476, "c": 7.631, "beta": 125.07}, "sites": [["Sc", "4i", 0.0857, 0, 0.369], ["Sc", "4i", 0.3293, 0, 0.9198], ["Fe", "4i", 0.3893, 0, 0.3347]], "relaxed_in": "r²SCAN", "starting_structure": "a guess, made by putting other elements into a known structure and scaling its cell"}, "values": {"plasma_frequency_eV": 1.71, "rms_fermi_velocity_1e5_m_per_s": 1.72, "resistivity_times_mean_free_path_1e-16_ohm_m2": 32.4, "lowest_plasma_frequency_eV": 1.44, "highest_plasma_frequency_eV": 2.09, "resistivity_times_mean_free_path_along_best_axis_1e-16_ohm_m2": 24.5, "resistivity_times_mean_free_path_along_worst_axis_1e-16_ohm_m2": 42.5}, "ground_state": {"method": "r²SCAN", "program": "dft", "energy_above_hull_meV_per_atom": 117, "magnetic_order": "antiferromagnetic"}, "notes_on_the_results": {"notes": ["The plasma frequency is 2.09 eV at 17° from the normal to the ab plane, 1.53 along b and 1.44 at 17° from a, with a root mean square of 1.71. On their own k-mesh, these sums have 0.77 states per eV and atom at the Fermi level.", "The resistivity times λ is 24.5 × 10⁻¹⁶ Ω m² at 20° from the normal to the ab plane, 35.4 along b and 42.5 at 2° from [10−1], with a harmonic mean of 32.4.", "The remaining notes are on the crystal's structure and ground state.", "Another structure of this formula, one built by analogy in space group C2/m too but with its atoms arranged differently, lies 9 meV per atom below the crystal."]}, "run_times": {"this_property": ["r²SCAN single point with band energies, 10 runs (12 atoms, 432 k-points, spin-polarised): from 38 s (bands at 264 k-points) to 1.9 min (bands at 320 k-points) on 16 vCPUs, summing to 12 min.", "BoltzTraP2, band interpolation and Boltzmann transport, 4 runs (12 atoms, 18 bands): from 6 s (91 irreducible k-points) to 17 s (1,861 irreducible k-points) on 4 vCPUs (Intel Xeon), summing to 38 s.", "Together these used 3.2 vCPU-hours."]}}